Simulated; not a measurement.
{"formula": "Y2MnScS6", "space_group": "P2_1/c", "property": "lattice thermal conductivity", "of": {"temperature_K": 300}, "method": {"name": "the phonons' Boltzmann equation with three-phonon, four-phonon and isotope scattering but none by spins, and wave-like tunnelling between branches, on forces from r²SCAN", "program": "The DFT code, phono3py 4.13 and FourPhonon 1.3, with our own scripts for the force constants", "known_error": "In our test of r²SCAN near 300 K on 44 crystals that are bonded in three dimensions, it lay typically 13% above single crystals' measured values and 50% above polycrystals', and one in ten was off by a factor of 2. None of those was a metal or a magnet, or held hydrogen."}, "notes": ["Y and Sc are ordered here on sites with like surroundings, over which a real sample may mix them at random. The conductivity is the ordered model's. Scattering by disorder is left out, so the disordered alloy's may be several times lower, above all where it mixes unlike masses.", "The conductivity is a mean over directions, for the perfect lattice as it is at 0 K, whether or not that survives to this temperature.", "The strongest bonds set the cubic forces' share, which says little of a loosely held atom.", "The carriers' medians are weighted by the heat that each mode carries, and that of the free path needn't be the product of the other two. These medians follow whichever modes still carry the heat, so more scattering can raise them.", "Branches are counted from the lowest at each wavevector.", "The phonons' mesh has 315 wavevectors, and a listed mode's share of the heat is that of all its equivalent wavevectors together. The modes nearest Γ also stand for the longer waves that the mesh misses, so their shares, and those of the lowest frequencies, depend on the mesh.", "Tunnelling between branches is in the conductivity, and is left out of the shares of the heat and of the medians.", "An element's sites are numbered in the order in which the structure lists them.", "The heat capacity and the diffusivity too are the vibrations' alone.", "Wavevectors q are in the reciprocal axes of the conventional cell.", "The remaining notes are on the crystal's structure and ground state.", "r²SCAN can choose the wrong magnetic order, or give one to a crystal that really has none."], "caution": "Some of these results are doubtful; see the notes after them.", "values": {"conductivity_W_per_m_K": 2.0, "conductivity_by_axis_W_per_m_K": {"a": 1.9, "b": 2.0, "c": 2.0}, "principal_conductivities_W_per_m_K": [1.8, 2.0, 2.2], "isotopically_pure_conductivity_W_per_m_K": 2.0, "conductivity_in_100_nm_grains_W_per_m_K": 1.7, "conductivity_by_axis_within_one_100_nm_grain_W_per_m_K": {"a": 1.5, "b": 1.7, "c": 1.6}, "frequency_below_which_heat_is_carried_in_100_nm_grains_cm-1": {"50%": 65, "90%": 216}, "percent_of_heat_by_the_lowest_three_branches_in_100_nm_grains": 44, "lattice_thermal_diffusivity_mm2_per_s": 1.1, "isochoric_heat_capacity_MJ_per_m3_K": 1.86, "heat_carriers": {"median_free_path_nm": 15, "median_speed_km_per_s": 2.5, "median_lifetime_ps": 5.4, "percent_of_heat_capacity_that_carries_half_the_heat": 0.84}, "frequency_below_which_heat_is_carried_cm-1": {"50%": 57, "90%": 192}, "percent_of_heat_by_frequency_cm-1": {"0 to 25": 10, "25 to 50": 35, "50 to 75": 19, "75 to 100": 10, "100 to 125": 5, "125 to 150": 7, "150 to 175": 3, "175 to 200": 3, "200 to 225": 2, "225 to 250": 3, "over 250": 5}, "percent_of_heat_by_branch": {"1": 17, "2": 21, "3": 14, "4": 12, "5": 4, "6": 2, "7 to 60": 29}, "modes_that_carry_the_most_heat": [{"branch": 3, "at": "q = (1/9, 0, 0)", "equivalent_wavevectors": 2, "frequency_cm-1": 38, "speed_km_per_s": 5.1, "lifetime_ps": 19, "percent_of_heat": 3.4}, {"branch": 3, "at": "q = (1/9, 0, −1/5)", "equivalent_wavevectors": 2, "frequency_cm-1": 33, "speed_km_per_s": 4.7, "lifetime_ps": 21, "percent_of_heat": 3.0}, {"branch": 2, "at": "q = (0, 1/7, 0)", "equivalent_wavevectors": 2, "frequency_cm-1": 25, "speed_km_per_s": 3.6, "lifetime_ps": 26, "percent_of_heat": 2.4}, {"branch": 2, "at": "q = (1/9, 1/7, 0)", "equivalent_wavevectors": 4, "frequency_cm-1": 30, "speed_km_per_s": 2.9, "lifetime_ps": 23, "percent_of_heat": 2.4}, {"branch": 4, "at": "q = (0, 1/7, 1/5)", "equivalent_wavevectors": 4, "frequency_cm-1": 60, "speed_km_per_s": 5.5, "lifetime_ps": 6.6, "percent_of_heat": 2.3}, {"branch": 1, "at": "q = (1/9, 0, −1/5)", "equivalent_wavevectors": 2, "frequency_cm-1": 20, "speed_km_per_s": 3.0, "lifetime_ps": 36, "percent_of_heat": 2.1}, {"branch": 3, "at": "q = (0, 0, 1/5)", "equivalent_wavevectors": 2, "frequency_cm-1": 40, "speed_km_per_s": 5.0, "lifetime_ps": 12, "percent_of_heat": 2.1}, {"branch": 4, "at": "q = (1/9, 1/7, 0)", "equivalent_wavevectors": 4, "frequency_cm-1": 59, "speed_km_per_s": 5.3, "lifetime_ps": 5.9, "percent_of_heat": 1.9}], "heat_capacity_weighted_anharmonic_linewidth_percent_of_frequency": 2.3, "cubic_forces_at_classical_thermal_displacements_percent_of_harmonic": 18, "four_phonon_percent_of_heat_carrying_phonons_scattering": 13, "tunnelling_percent_of_conductivity": 16}, "structure": {"cell": {"a": 6.301, "b": 7.052, "c": 11.114, "beta": 124.51}, "sites": [["Y", "4e", 0.2082, 0.1074, 0.749], ["Mn", "2a", 0, 0, 0], ["Sc", "2d", 0.5, 0, 0.5], ["S", "4e", 0.1062, 0.179, 0.4318], ["S", "4e", 0.2554, 0.6745, 0.4398], ["S", "4e", 0.3774, 0.0398, 0.2391]], "relaxed_in": "r²SCAN", "starting_structure": "a calculated one from the Alexandria database"}, "ground_state": {"method": "r²SCAN", "program": "dft", "energy_above_hull_meV_per_atom": 36, "magnetic_order": "antiferromagnetic"}, "notes_on_the_results": {"notes": ["The force constants were fitted to the forces in 36 randomly displaced supercells, without the long-range forces of Born charges, which couldn't be calculated.", "The direction of the lowest principal value lies 18° from a.", "The forces are those of the antiferromagnetic state that was calculated, at 0 K. Its spins then have less symmetry than the crystal, so the fit averages the force constants over their domains, and misses the harmonic forces by 2.7%. Heat that the spins carry is left out, and so is their scattering of phonons. That scattering would lower the lattice's part, above all where the spins are disordered. In our test at 300 K, MnF₂, MnO and MnTe, and NiO and Fe₂O₃ with a U, came out at 0.7 to 1.4 times their measured conductivities, but Cr₂O₃ at 3.4 times.", "The conductivity would be 15% higher without four-phonon scattering, and unchanged in the relaxation-time approximation.", "Our own correction for the longest sound waves, which phono3py's mesh samples poorly, gives 13% of the conductivity.", "The grains' walls are taken to scatter every phonon. The conductivity in grains includes 0.33 W/(m K) of tunnelling, which was calculated again with the walls' scattering added to the modes' widths. The values by axis within one grain include tunnelling.", "Tunnelling isn't calculated again for the mean values without four-phonon scattering and with one isotope of each element, but is held at 0.32 W/(m K).", "By the fitted force constants, the lowest optical mode at Γ is 43 cm⁻¹, with 47% of its kinetic energy on Y and 37% on S (18% on S1 and 16% on S2); and the lowest mode of the waves that double the cell, at q = (0, 0, 1/2), is 42 cm⁻¹, moving the atoms mostly along a, with 44% of its kinetic energy on Y, 36% on S (13% on S2 and 13% on S1) and 10% on Mn. A mode can be low because its atoms are heavy, so these shares needn't show which atom is held most loosely.", "A separate calculation of its harmonic spectrum, by frozen waves, found no imaginary mode at its own wavevectors.", "The remaining notes are on the crystal's structure and ground state.", "In rougher runs, whose k-points may differ, another magnetic order lies only 0.5 meV per Mn above the one that is given, and has a gap in r²SCAN that is about 0.4 eV narrower.", "Without a U, the gap in r²SCAN of a compound with moments on an open d shell can be several times too narrow."]}, "run_times": {"this_property": ["Drawing of randomly displaced supercells: 2 s on 4 vCPUs (AMD EPYC).", "r²SCAN single point, 40 runs (spin-polarised): from 40 s (120 atoms, 4 k-points) to 5.0 min (200 atoms, 2×2×2 k-mesh) on 16 vCPUs (AMD EPYC), summing to 61 min.", "PBEsol+U single point, 3 runs (40 atoms, spin-polarised): from 13 s (12 k-points) to 62 s (120 k-points) on 16 vCPUs (AMD EPYC), summing to 89 s.", "PBEsol+U search for the lowest filling of the orbitals (40 atoms, 4 k-points, spin-polarised, light settings): 18 s on 4 vCPUs (AMD EPYC).", "PBEsol+U relaxation, 2 runs (40 atoms, spin-polarised): 42 s (54 k-points, 2 steps) and 46 s (24 k-points, 7 steps) on 16 vCPUs (AMD EPYC).", "PBEsol+U single point with band energies, 3 runs (40 atoms, 120 k-points, spin-polarised): from 81 s (bands at 29 k-points) to 2.8 min (bands at 185 k-points) on 16 vCPUs, summing to 6.6 min.", "phono3py and FourPhonon, phonon Boltzmann transport with three-phonon scattering and randomly sampled four-phonon processes, after a fit of force constants to given forces (20 atoms, 315 three-phonon q-points): 12 min on 16 vCPUs (AMD EPYC).", "Together these used 22 vCPU-hours."]}}